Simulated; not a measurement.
{"formula": "Li2VF4", "space_group": "Imma", "property": "relaxed structure and formation energy", "method": {"name": "r²SCAN+U (U = 1 eV on V)", "program": "dft", "known_error": "On oxides and halides with a U in our tests, it missed measured formation enthalpies by 0.03 eV per atom and volumes by 1% on average. Its competing phases and elements may have used any of our builds. Put on one zero, their energies agreed within 0.13 meV per atom in nine of ten, but about one magnetic run in fifty ended in another state."}, "notes": ["A learned potential took the relaxation's first steps, and DFT finished it. No distortion of lower symmetry was looked for, except any that an order of spins or orbitals brings, so the crystal may be unstable against one.", "The hull is built from a list of measured and predicted phases of these elements, in the same method. Most of those were relaxed by a learned potential and then loosely by DFT, which in a few left the potential's cell as it was.", "The energies of the metals with a U, and of O₂, F₂ and Cl₂, each have a shift that is fitted to measured formation enthalpies.", "In our tests on fluorides of Cr and Co, the method favoured the metal's higher valence by about 0.2 eV per metal atom, which bears on the energy above the hull.", "A label such as Li1 counts that element's sites, in the structure's order.", "The formation energy is relative to bcc Li, V's fitted energy and F₂'s fitted energy.", "The relaxed crystal is itself among the listed phases, one from the Materials Project.", "In our tests on five chlorides and bromides, the gap in r²SCAN with a U was up to 1.5 eV too narrow. We have tested no fluoride, whose gap may be several eV too narrow.", "r²SCAN+U can choose the wrong magnetic order, or give one to a crystal that really has none."], "values": {"formation_energy_eV_per_atom": -3.075, "energy_above_hull_meV_per_atom": 28, "band_gap_eV": 3.44, "gap_is_direct": false, "least_direct_gap_eV": 3.53, "density_g_per_cm3": 3.16, "volume_Å3_per_atom": 10.59, "magnetic_order": "antiferromagnetic", "kind_of_order_is_decided_in_this_method": true, "net_moment_μB_per_formula_unit": 0.0, "dimensions_of_bonding": 3, "is_polar": false, "nearest_neighbours_Å": {"Li–F": 1.9, "V–F": 2.06}, "neighbours": {"Li1": "6 F (4 at 2.03 and 2 at 2.06 Å) [LiF₆ octahedron, angles 87 to 93°]", "Li2": "4 F at 1.90 Å [LiF₄ tetrahedron, angles 103 to 112°]", "V": "6 F (2 at 2.06 and 4 at 2.08 Å) [VF₆ octahedron, angles 86 to 94°]", "F1": "3 Li (1 at 1.90 and 2 at 2.03 Å) and 1 V at 2.06 Å", "F2": "2 Li at 1.90 and 2.06 Å and 2 V at 2.08 Å"}, "shortest_distances_of_other_pairs_Å": {"Li–Li": 2.94, "V–V": 2.97, "Li–V": 2.98}, "lowest_mixture_of_other_formulas": [{"formula": "LiF", "space_group": "Fm-3m", "share_of_atoms": 0.571, "formation_energy_eV_per_atom": -3.182, "structure_is_from": "the Materials Project"}, {"formula": "VF2", "space_group": "P4_2/mnm", "share_of_atoms": 0.429, "formation_energy_eV_per_atom": -2.998, "structure_is_from": "the Materials Project"}], "energy_above_that_mixture_meV_per_atom": 28}, "structure": {"cell": {"a": 5.884, "b": 5.942, "c": 8.478}, "sites": [["Li", "4c", 0.25, 0.25, 0.25], ["Li", "4e", 0, 0.25, 0.6325], ["V", "4a", 0, 0, 0], ["F", "8h", 0, 0.0152, 0.2422], ["F", "8i", 0.2474, 0.25, 0.0075]], "relaxed_in": "r²SCAN+U (U = 1 eV on V)", "before_relaxation": {"source": "a calculated one from the Materials Project", "space_group": "Imma", "cell": {"a": 6.004, "b": 6.28, "c": 8.543}, "sites": [["Li", "4c", 0.25, 0.25, 0.25], ["Li", "4e", 0, 0.25, 0.6342], ["V", "4a", 0, 0, 0], ["F", "8h", 0, 0.0181, 0.2455], ["F", "8i", 0.2377, 0.25, 0.0033]]}}, "notes_on_the_results": {"notes": ["Through its 6 F, Li1 shares edges with 2 Li and 4 V, and corners with 6 Li (Li–F–Li 124 to 128°). Through its 4 F, Li2 shares corners with 6 Li (Li–F–Li 124 to 128°) and 6 V. Through its 6 F, V shares edges with 4 Li and 2 V, and corners with 6 Li.", "Another structure of this formula, one from the Materials Project in space group P4_122, lies 6 meV per atom below the crystal. That structure has a formation energy of −3.081 eV per atom and 10.6 Å³ per atom, and is listed with 28 atoms in its primitive cell. On its own mesh of k-points, that structure's gap is 3.5 eV in r²SCAN+U (a full calculation may find another magnetic order, and a gap that differs by about 1 eV).", "Occupations of the d shells' natural orbitals, out of 1 for each spin, with U = 1 eV on V: V, majority 1.00, 0.99, 0.98, 0.12, 0.11 and minority 0.11, 0.10, 0.05, 0.04 × 2.", "The band gap is indirect, from the zone-boundary point k = (0, 0, 1) to Γ. The least direct gap lies at Γ. Here k is in the reciprocal axes of the conventional cell."]}, "run_times": {"relaxation_and_ground_state": ["The learned potential PET-OMat, first guess at the structure, which DFT may not use (14 atoms): 7 s on 4 vCPUs (Intel Xeon).", "r²SCAN+U single point, 8 runs: from 7 s (14 atoms, 4×4×4 k-mesh, light settings) to 17 s (14 atoms, 288 k-points, spin-polarised) on 4 vCPUs, summing to 97 s.", "r²SCAN+U single point, 7 runs (spin-polarised): from 7 s (28 atoms, 32 k-points, light settings) to 19 s (56 atoms, 16 k-points, light settings) on 16 vCPUs, summing to 89 s.", "r²SCAN+U relaxation (14 atoms, 4×4×4 k-mesh, spin-polarised, 6 steps): 23 s on 4 vCPUs (Intel Xeon 6975P-C).", "r²SCAN+U relaxation (14 atoms, 4×4×4 k-mesh, spin-polarised, 6 steps): 6 s on 16 vCPUs (AMD EPYC).", "r²SCAN+U single point with band energies, 2 runs (14 atoms, 245 k-points, spin-polarised): 12 s (bands at 135 k-points) and 15 s (bands at 21 k-points) on 16 vCPUs.", "Together these used 41 vCPU-minutes."]}}